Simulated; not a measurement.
{"formula": "SrLaTcN4", "space_group": "P2_1/m", "property": "relaxed structure and formation energy", "method": {"name": "r²SCAN", "program": "dft", "known_error": "On compounds other than oxides and halides in our tests, it missed measured formation enthalpies by 0.06 eV per atom and volumes by 1.6% on average. Its competing phases and elements may have used any of our builds. Put on one zero, their energies agreed within 0.13 meV per atom in nine of ten, but about one magnetic run in fifty ended in another state."}, "notes": ["A learned potential took the relaxation's first steps, and DFT finished it. No distortion of lower symmetry was looked for, except any that an order of spins or orbitals brings, so the crystal may be unstable against one.", "The hull is built from a list of measured and predicted phases of these elements, in the same method. Most of those were relaxed by a learned potential and then loosely by DFT, which in a few left the potential's cell as it was.", "In our tests the cohesive energies of 22 transition metals missed by 0.4 eV per atom on average, and a compound carries its elements' errors in proportion.", "The density takes Tc's mass number as 98.", "A label such as N1 counts that element's sites, in the structure's order.", "Our list of phases has no other structure of this formula, so none was compared.", "Technetium has no stable isotope, so this crystal is radioactive.", "The gap in r²SCAN is typically 20 to 30% too narrow, by our tests."], "values": {"formation_energy_eV_per_atom": -0.966, "energy_above_hull_meV_per_atom": 0, "cohesive_energy_eV_per_atom": 5.41, "band_gap_eV": 2.18, "gap_is_direct": false, "least_direct_gap_eV": 2.22, "density_g_per_cm3": 5.24, "volume_Å3_per_atom": 17.22, "magnetic_order": "none", "dimensions_of_bonding": 3, "is_polar": false, "nearest_neighbours_Å": {"Tc–N": 1.79, "La–N": 2.48, "Sr–N": 2.68}, "neighbours": {"Sr": "8 N at 2.68 to 3.05 Å", "La": "8 N (6 at 2.48 to 2.77 and 2 at 3.14 Å), 4 Tc (1 at 3.16, 1 at 3.24 and 2 at 3.41 Å), 2 Sr at 3.57 and 3.64 Å and 2 La at 3.84 Å [1 more N at 3.68 Å]", "Tc": "4 N (1 at 1.79 and 3 at 1.80 Å), 4 La (1 at 3.16, 1 at 3.24 and 2 at 3.41 Å) and 2 Sr at 3.40 Å [TcN₄ tetrahedron, angles 104 to 114°]", "N1": "1 Tc at 1.79 Å, 3 La (1 at 2.56 and 2 at 3.14 Å) and 1 Sr at 2.76 Å", "N2": "1 Tc at 1.80 Å, 1 La at 2.50 Å and 3 Sr (1 at 2.68 and 2 at 3.05 Å)", "N3": "1 Tc at 1.80 Å, 2 La at 2.48 and 2.77 Å and 2 Sr at 2.72 and 3.01 Å"}, "lowest_mixture_of_other_formulas": [{"formula": "La2TcN4", "space_group": "Pnma", "share_of_atoms": 0.5, "formation_energy_eV_per_atom": -1.101, "structure_is_by_analogy": true}, {"formula": "Sr5Tc2N7", "space_group": "P-1", "share_of_atoms": 0.375, "formation_energy_eV_per_atom": -0.889, "structure_is_by_analogy": true}, {"formula": "N2", "space_group": "Pa-3", "share_of_atoms": 0.062, "formation_energy_eV_per_atom": -0.016, "structure_is_from": "the Materials Project"}, {"formula": "SrTc2N4", "space_group": "Cmm2", "share_of_atoms": 0.062, "formation_energy_eV_per_atom": -0.584, "structure_is_from": "our own calculations"}], "energy_above_that_mixture_meV_per_atom": -44}, "structure": {"cell": {"a": 6.074, "b": 5.805, "c": 7.159, "beta": 107.26}, "sites": [["Sr", "2e", 0.2125, 0.25, 0.4284], ["La", "2e", 0.2838, 0.25, 0.9512], ["Tc", "2e", 0.7391, 0.25, 0.8042], ["N", "2e", 0.9142, 0.25, 0.0538], ["N", "2e", 0.9348, 0.25, 0.6574], ["N", "4f", 0.4514, 0.5052, 0.2359]], "relaxed_in": "r²SCAN", "before_relaxation": {"source": "a calculated one from the Alexandria database", "space_group": "P2_1/m", "cell": {"a": 6.12, "b": 5.86, "c": 7.187, "beta": 106.83}, "sites": [["Sr", "2e", 0.2131, 0.25, 0.4254], ["La", "2e", 0.2849, 0.25, 0.9491], ["Tc", "2e", 0.7431, 0.25, 0.8072], ["N", "2e", 0.9209, 0.25, 0.0566], ["N", "2e", 0.9387, 0.25, 0.6574], ["N", "4f", 0.4489, 0.5045, 0.2308]]}}, "notes_on_the_results": {"notes": ["Through its 8 N, Sr shares faces with 2 La, edges with 4 Sr, 2 La and 3 Tc, and corners with 2 Sr, 4 La and 2 Tc. Through its 8 N, La shares faces with 2 Sr, edges with 2 Sr, 4 La and 4 Tc, and corners with 4 Sr and 2 La. Through its 4 N, Tc shares edges with 3 Sr and 4 La, and corners with 2 Sr.", "The formation energy is relative to fcc Sr (ferromagnetic in r²SCAN, unlike the real metal; the moments lower that metal by about 8 meV per Sr atom), double hcp La, hcp Tc and N₂ molecules.", "No moments survive from a start with parallel spins.", "The band gap is indirect, from the zone-boundary point k = (0.5, 0, 0) to a point near k = (0.19, 0, 0). The least direct gap lies at a point near k = (0.24, 0, −0.03). Here k is in the reciprocal axes of the conventional cell."]}, "run_times": {"relaxation_and_ground_state": ["The learned potential PET-MAD, first guess at the structure, which DFT may not use (14 atoms): 11 s on 4 vCPUs (Intel Xeon).", "r²SCAN single point, 2 runs (14 atoms): 30 s (40 k-points, spin-polarised) and 36 s (160 k-points) on 4 vCPUs (Intel Xeon).", "r²SCAN relaxation (14 atoms, 40 k-points, 7 steps): 7 s on 16 vCPUs (AMD EPYC).", "r²SCAN single point with band energies (14 atoms, 40 k-points, bands at 115 k-points): 10 s on 16 vCPUs (AMD EPYC).", "r²SCAN single point with band energies (14 atoms, 40 k-points, bands at 35 k-points): 23 s on 4 vCPUs (Intel Xeon).", "Together these used 11 vCPU-minutes."]}}